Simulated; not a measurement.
{"fragment": "Ru(CH3)Cp(CO)2", "formula": "RuC8H8O2", "covered_by": "NH*, 12 in the cell, or 7.5 a nm²", "abbreviations": {"Cp": "cyclopentadienyl, C5H5"}, "face": "Ru(0001)", "about": "Part of a network of reactions for the thermal atomic layer deposition of Ru on itself. The slab was cut from the crystal at rev-vdW-DF2's lattice (a = 2.711, c = 4.276 Å), and is 6.4 Å thick, with its lowest 50% of atoms held. In rev-vdW-DF2's tests of this slab with Cl, CO and an adatom, a finer k-mesh than the energies' moved an energy of adsorption by up to 0.01 eV (0.5%), a wider cell (where the site was the same) by 0.01 eV (0.6%), and more held layers by 0.07 eV (3.3%), where the percentages are of those energies' mean size.", "method": "Plane-wave PAW DFT in our DFT code. rev-vdW-DF2 made the structures and vibrations, from starts that learned potentials proposed, and r²SCAN+rVV10, optB88-vdW and RPBE are single points on those structures. optB88-vdW is close kin to rev-vdW-DF2, so their agreement shows little. RPBE has no dispersion, so it binds large fragments too weakly, to the slab and to each other. A star marks what is adsorbed. Energies are electronic, with no zero-point energy unless they say so. PET-MAD ran with D3 dispersion. The slab is Ru100, with its lowest 50 atoms held, in a cell of 1.59 nm² by 27.5 Å, with a dipole correction. Its k-mesh is 2×2 shifted for structures and 3×3 shifted for energies, which are extrapolated from a Gaussian smearing of 0.2 eV. Each energy had a search for lower electronic states. rev-vdW-DF2's also tested for a magnet, and the other methods have spin only where it found one. In a bond or a structure the slab's atoms are marked (s) and the layer's (l), and z is from the slab's highest atom under the layer alone. Atoms count as bonded within 1.22 times the sum of their covalent radii plus 0.1 Å, and hollows of different stacking aren't told apart. Wavenumbers are with the slab held still, so by the reduced mass the stretch of a bond to one of its atoms is too low, by up to about half where that atom is much the lighter. The layer is held still too, so the stretch of a heavy atom's bond to one of its light atoms can be several times too low. The layer's copies are spectators, and whatever the equation names is added to them. Every structure has that same count, which stay whole on the slab but are arranged anew, and its energy is taken against the layer alone, as its own search arranged it, which needn't be the lowest way. What is added can squeeze the spectators into the rest of a small cell, which can cost more than on a wide face at this coverage. Only a metal atom that is added, bare or in a complex, may bond to spectators, and not if one of its ligands is their like. Any other bond to one counts as another species, and so as another step. Whether such a layer would form, or last at a process's temperature, isn't tested here.", "the_layer_alone_in_rev-vdW-DF2": {"copies_by_their_bonds": {"N to 3 Ru": 12}}, "known_errors": ["Against 9 binding energies of H, O and small molecules on Ru, Rh and Ir, derived from measurements, the mean absolute error was 0.33 eV (29% of the mean size) in rev-vdW-DF2, 0.49 (43%) in r²SCAN+rVV10, 0.33 (29%) in optB88-vdW and 0.29 (25%) in RPBE. In rev-vdW-DF2, all of them were too strong. RPBE's error is mostly that of NH₃ and two alkanes, which it binds too weakly or not at all. In rev-vdW-DF2, 7 differences between them of over 0.2 eV (0.61 on average) were 25% off, and 100% had the right sign. So rev-vdW-DF2 missed our pass mark (0.2 eV and 25%, with differences under 50% off and 85% right in sign). Trends between faces are barely tested. No measured case had a halogen, a precursor or a large ligand, or was on Mo or a compound.", "In all 26 whole reactions that were checked against tabulated enthalpies (of metal halides, carbonyls and RuO₄), all four methods put the way from the gaseous precursor to the film too far uphill, by a mean 1.6 to 1.9 eV a molecule (47% to 57% of the mean size). Their spread doesn't show this error, and how it's shared among the steps is unknown.", "That check is of clean faces. Among spectators only two values were checked, water's binding among O on Ru and CO's barrier to burning among O on Rh (with 0.44 of a layer, against the measured 0.5), and the mean absolute error was 0.18 eV (20% of the mean size) in rev-vdW-DF2, 0.33 (37%) in r²SCAN+rVV10, 0.18 (21%) in optB88-vdW and 0.27 (30%) in RPBE. These are too few for a pass.", "A lower arrangement may exist. A fragment that is no step's reactant has seldom had such a start.", "Of 161 random states and tops on covered faces, a search twice as long from another seed found one lower by over 0.1 eV for 29 (18%), by 1.12 eV at most, and only a higher one for 25. It found one for 1 of the 2 that had none.", "In 14 random cases with no spin in the narrower cells, VASP's r²SCAN+rVV10 gave the saddles' heights over their two ends within 0.008 eV of this program's on average (1.0% of their mean size), and 0.04 eV at worst."], "search": "The learned potential PET-MAD relaxed 56 starts, and then 48 changes to the lowest. The starts brought the free molecule down onto the layer or into a hole in it, or took its poses from the clean face, so a lower form may lie behind a barrier. Some were set aside, as it broke up (1 start). Another learned potential relaxed the lowest again. DFT relaxed 3 of the proposed structures.", "reaction": "Ru(CH3)Cp(CO)2(g) → Ru(CH3)Cp(CO)2*", "its_energy_eV": {"covered": {"rev-vdW-DF2": -2.17, "r²SCAN+rVV10": -2.77, "optB88-vdW": -2.02, "RPBE": 0.68, "range": "3.45 eV, 181% of their mean size (0.75 eV without RPBE)", "signs": "differ, but only by RPBE's"}, "clean": {"rev-vdW-DF2": -2.83, "r²SCAN+rVV10": -3.33, "optB88-vdW": -2.64, "RPBE": -0.42}}, "rise_from_the_clean_face_eV": {"rev-vdW-DF2": 0.65, "r²SCAN+rVV10": 0.56, "optB88-vdW": 0.62, "RPBE": 1.1, "range": "0.54 eV, 74% of their mean size (0.09 eV without RPBE)", "signs": "agree"}, "entrance": "PET-MAD pressed the molecule through the layer onto the slab and lifted it off in several ways, and DFT relaxed only the highest point of the lowest one or two, with the height of its centre held and springs that keep its bonds from stretching far, which can raise it. A point whose layer then moved by over 0.8 Å is passed over, so the easiest way in may be lower. It lay 3.6 Å from the slab, and at -0.31 eV against the free molecule in rev-vdW-DF2. So no clear barrier over the gas was seen, but the potential may hide one further in.", "in_rev-vdW-DF2": {"bonded": "Ru to 3 Ru; C to 3 Ru (×2); O to 1 Ru (×2)", "bonded_on_the_clean_face": "Ru to 3 Ru; C to 3 Ru (×2); O to 1 Ru (×2)", "bonds_to_the_slab_Å": {"Ru1–Ru(s)": [2.81, 2.81, 2.96], "C16–Ru(s)": [2.11, 2.24, 2.39], "O17–Ru(s)": [2.2], "C18–Ru(s)": [2.11, 2.23, 2.4], "O19–Ru(s)": [2.2]}, "own_bonds_Å": {"Ru1–C2": 2.17, "Ru1–C6": 2.39, "Ru1–C8": 2.34, "C6–C8": 1.43, "Ru1–C10": 2.23, "C8–C10": 1.42, "Ru1–C12": 2.24, "C10–C12": 1.45, "Ru1–C14": 2.35, "C6–C14": 1.43, "C12–C14": 1.42, "Ru1–C16": 2.0, "C16–O17": 1.25, "Ru1–C18": 1.99, "C18–O19": 1.25}, "bader_charge_e": -1.03, "bader_charges_e": {"Ru1": 0.7, "C2": -0.14, "C6": -0.11, "C8": -0.09, "C10": -0.1, "C12": -0.11, "C14": -0.09, "C16": 0.4, "O17": -1.09, "C18": 0.41, "O19": -1.09}, "work_function_eV": {"the_layer_alone": 3.21, "with_it": 3.13}, "wavenumbers_cm-1": "47 59 67 84 97 130 139 162 177 205 251 265 271 305 311 326 337 365 410 425 484 495 563 573 611 773 776 805 813 815 827 829 873 897 976 995 1027 1039 1107 1177 1230 1337 1341 1393 1397 1411 1414 1425 1428 2950 2984 3050 3059 3139 3147 3157 3163", "to_the_nearest_spectators_Å": ["H15–H(l) 2.15", "H4–H(l) 2.24", "H9–H(l) 2.24"], "structure_Å": "Ru1 0.00 0.00 2.36; C2 0.00 1.93 3.36; H3 -0.85 1.94 4.06; H4 -0.12 2.74 2.64; H5 0.96 2.04 3.89; C6 0.09 -2.34 2.86; H7 0.20 -3.17 2.16; C8 1.16 -1.66 3.53; H9 2.22 -1.83 3.36; C10 0.59 -0.69 4.40; H11 1.14 -0.02 5.06; C12 -0.85 -0.78 4.28; H13 -1.57 -0.18 4.83; C14 -1.14 -1.80 3.34; H15 -2.12 -2.09 2.98; C16 -1.59 0.85 1.50; O17 -2.55 1.48 2.00; C18 1.60 0.84 1.52; O19 2.56 1.47 2.01; Ru(s) -1.32 -0.54 -0.06; Ru(s) 1.34 -0.54 -0.06; Ru(s) 0.01 1.75 -0.03; Ru(s) -2.73 1.83 -0.17; Ru(s) 2.70 1.80 -0.16; H(l) -4.12 -2.06 2.19; H(l) 0.01 4.93 2.19; H(l) 4.11 -2.08 2.19"}, "doubts": ["Some of these results are doubtful; see the notes after them."], "notes_on_the_results": {"doubts": ["On PET-MAD 16 of 112 starts of Ru(CH3)Cp(CO)2* on the clean face broke up, so it may split as it lands. Its state is only the lowest that stayed whole."]}, "run_times": ["a search for a fragment's layers with the learned potential PET-MAD (162 atoms): 2,599 s on 16 vCPUs (AMD EPYC).", "anneals by molecular dynamics, and relaxations with a learned potential, and not DFT (124 atoms): 93 s on one shared H100.", "relaxations with a learned potential, and not DFT, 2 runs (124 to 143 atoms): 1 to 2 s each on one shared H100.", "rev-vdW-DF2 relaxation of a slab in our DFT code, 7 runs (124 to 143 atoms): 105 to 1,451 s each on 16 vCPUs (AMD EPYC).", "rev-vdW-DF2 single point on a slab in our DFT code, with a search for lower electronic states, 4 runs (124 atoms): 66 to 900 s each on 16 vCPUs (AMD EPYC).", "a search for a fragment's poses with the learned potential PET-MAD (119 atoms): 1,992 s on 16 vCPUs (Intel Xeon).", "a search for a fragment's poses among spectators with the learned potential PET-MAD (143 atoms): 1,631 s on 16 vCPUs (AMD EPYC).", "r²SCAN+rVV10 single point on a slab in our DFT code, with a search for lower electronic states, 4 runs (124 to 143 atoms): 358 to 686 s each on 16 vCPUs (AMD EPYC).", "optB88-vdW single point on a slab in our DFT code, with a search for lower electronic states, 4 runs (124 to 143 atoms): 111 to 225 s each on 16 vCPUs (AMD EPYC).", "RPBE single point on a slab in our DFT code, with a search for lower electronic states, 4 runs (124 to 143 atoms): 78 to 688 s each on 16 vCPUs (AMD EPYC, Intel Xeon).", "a run of our DFT code that needed more memory, 3 runs (124 to 143 atoms): 378 to 522 s each on 16 vCPUs (AMD EPYC).", "rev-vdW-DF2 single point on a slab in our DFT code, with a search for lower electronic states, 3 runs (124 to 143 atoms): 609 to 686 s each on 32 vCPUs (AMD EPYC).", "rev-vdW-DF2 force constants of an adsorbate by finite differences in our DFT code, 4 runs (143 atoms): 1,064 to 1,992 s each on 16 vCPUs (AMD EPYC, Intel Xeon).", "rev-vdW-DF2 relaxation with a molecule's height held in our DFT code, with the learned potential PET-MAD choosing the steps, 2 runs (143 atoms): 619 to 736 s each on 16 vCPUs (AMD EPYC)."]}